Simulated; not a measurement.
{"formula": "C22H14O3", "space_group": "P-1", "property": "electric field gradients and quadrupole couplings", "method": {"name": "r²SCAN+rVV10", "program": "dft", "known_error": "In our tests on 74 crystals, 83 quadrupole couplings of various elements lay typically 10% from the measured ones, and within 25% four times in five, though small ones can be far off."}, "notes": ["The gradients are for atoms at rest. Vzz is the tensor's principal value of largest size. A coupling is the size of eQVzz/h, for the isotope's tabulated quadrupole moment Q (Stone, IAEA, INDC(NDS)-0833, 2021). A site's number counts its element's sites in the structure's order.", "Our tests had no ²H. Where water or a CH₃, NH₃ or NH₄ group turns, a measured coupling is an average, and can be far smaller.", "The remaining notes are on the crystal's structure and ground state.", "In a crystal of molecules, the gap in r²SCAN+rVV10 was typically 35 to 45% narrower than by G₀W₀ in our tests."], "caution": "Some of these results are doubtful; see the notes after them.", "values": {"sites": {"C1": {"Vzz_1e21_V_per_m2": 3.1, "asymmetry": 0.31}, "C2": {"Vzz_1e21_V_per_m2": 3.79, "asymmetry": 0.19}, "C3": {"Vzz_1e21_V_per_m2": 3.04, "asymmetry": 0.12}, "C4": {"Vzz_1e21_V_per_m2": 2.15, "asymmetry": 0.73}, "C5": {"Vzz_1e21_V_per_m2": 1.87, "asymmetry": 0.44}, "C6": {"Vzz_1e21_V_per_m2": 2.72, "asymmetry": 0.16}, "C7": {"Vzz_1e21_V_per_m2": 4.61, "asymmetry": 0.15}, "C8": {"Vzz_1e21_V_per_m2": -1.19, "asymmetry": 0.98}, "C9": {"Vzz_1e21_V_per_m2": 3.49, "asymmetry": 0.12}, "C10": {"Vzz_1e21_V_per_m2": 2.32, "asymmetry": 0.47}, "C11": {"Vzz_1e21_V_per_m2": 3.41, "asymmetry": 0.07}, "C12": {"Vzz_1e21_V_per_m2": 2.92, "asymmetry": 0.17}, "C13": {"Vzz_1e21_V_per_m2": -3.83, "asymmetry": 0.43}, "C14": {"Vzz_1e21_V_per_m2": 3.22, "asymmetry": 0.01}, "C15": {"Vzz_1e21_V_per_m2": 3.03, "asymmetry": 0.12}, "C16": {"Vzz_1e21_V_per_m2": 3.33, "asymmetry": 0.15}, "C17": {"Vzz_1e21_V_per_m2": 2.49, "asymmetry": 0.34}, "C18": {"Vzz_1e21_V_per_m2": -3.57, "asymmetry": 0.3}, "C19": {"Vzz_1e21_V_per_m2": 3.58, "asymmetry": 0.07}, "C20": {"Vzz_1e21_V_per_m2": 3.22, "asymmetry": 0.05}, "C21": {"Vzz_1e21_V_per_m2": 3.3, "asymmetry": 0.05}, "C22": {"Vzz_1e21_V_per_m2": 3.2, "asymmetry": 0.06}, "H1": {"Vzz_1e21_V_per_m2": 2.84, "asymmetry": 0.04, "isotope": "2H", "quadrupole_coupling_size_MHz": 0.196, "highest_NQR_line_MHz": 0.149}, "H2": {"Vzz_1e21_V_per_m2": 2.86, "asymmetry": 0.07, "isotope": "2H", "quadrupole_coupling_size_MHz": 0.198, "highest_NQR_line_MHz": 0.152}, "H3": {"Vzz_1e21_V_per_m2": 2.85, "asymmetry": 0.06, "isotope": "2H", "quadrupole_coupling_size_MHz": 0.197, "highest_NQR_line_MHz": 0.151}, "H4": {"Vzz_1e21_V_per_m2": 2.86, "asymmetry": 0.04, "isotope": "2H", "quadrupole_coupling_size_MHz": 0.198, "highest_NQR_line_MHz": 0.15}, "H5": {"Vzz_1e21_V_per_m2": 2.86, "asymmetry": 0.06, "isotope": "2H", "quadrupole_coupling_size_MHz": 0.198, "highest_NQR_line_MHz": 0.151}, "H6": {"Vzz_1e21_V_per_m2": 2.86, "asymmetry": 0.06, "isotope": "2H", "quadrupole_coupling_size_MHz": 0.198, "highest_NQR_line_MHz": 0.151}, "H7": {"Vzz_1e21_V_per_m2": 2.9, "asymmetry": 0.04, "isotope": "2H", "quadrupole_coupling_size_MHz": 0.2, "highest_NQR_line_MHz": 0.152}, "H8": {"Vzz_1e21_V_per_m2": 2.87, "asymmetry": 0.06, "isotope": "2H", "quadrupole_coupling_size_MHz": 0.198, "highest_NQR_line_MHz": 0.151}, "H9": {"Vzz_1e21_V_per_m2": 2.85, "asymmetry": 0.06, "isotope": "2H", "quadrupole_coupling_size_MHz": 0.197, "highest_NQR_line_MHz": 0.15}, "H10": {"Vzz_1e21_V_per_m2": 2.87, "asymmetry": 0.04, "isotope": "2H", "quadrupole_coupling_size_MHz": 0.198, "highest_NQR_line_MHz": 0.151}, "H11": {"Vzz_1e21_V_per_m2": 2.78, "asymmetry": 0.05, "isotope": "2H", "quadrupole_coupling_size_MHz": 0.192, "highest_NQR_line_MHz": 0.146}, "H12": {"Vzz_1e21_V_per_m2": 2.81, "asymmetry": 0.06, "isotope": "2H", "quadrupole_coupling_size_MHz": 0.194, "highest_NQR_line_MHz": 0.148}, "H13": {"Vzz_1e21_V_per_m2": 2.9, "asymmetry": 0.06, "isotope": "2H", "quadrupole_coupling_size_MHz": 0.2, "highest_NQR_line_MHz": 0.153}, "H14": {"Vzz_1e21_V_per_m2": 2.86, "asymmetry": 0.06, "isotope": "2H", "quadrupole_coupling_size_MHz": 0.198, "highest_NQR_line_MHz": 0.151}, "O1": {"Vzz_1e21_V_per_m2": -18.3, "asymmetry": 0.31, "Vzz_axis": "at 90° to its shortest bond (to C)", "isotope": "17O", "quadrupole_coupling_size_MHz": 11.4, "highest_NQR_line_MHz": 3.34}, "O2": {"Vzz_1e21_V_per_m2": 14.9, "asymmetry": 0.2, "Vzz_axis": "at 27° to its shortest bond (to C)", "isotope": "17O", "quadrupole_coupling_size_MHz": 9.25, "highest_NQR_line_MHz": 2.75}, "O3": {"Vzz_1e21_V_per_m2": -14.0, "asymmetry": 0.15, "Vzz_axis": "at 88° to its shortest bond (to C)", "isotope": "17O", "quadrupole_coupling_size_MHz": 8.64, "highest_NQR_line_MHz": 2.58}}}, "structure": {"cell": {"a": 9.523, "b": 9.987, "c": 9.97, "alpha": 62, "beta": 78.69, "gamma": 65.74}, "sites": [["C", "2i", 0.0006, 0.1851, 0.3038], ["C", "2i", 0.0526, 0.4185, 0.2869], ["C", "2i", 0.0551, 0.0246, 0.3279], ["C", "2i", 0.1034, 0.4664, 0.7736], ["C", "2i", 0.0946, 0.2475, 0.3308], ["C", "2i", 0.1254, 0.3538, 0.9262], ["C", "2i", 0.134, 0.6484, 0.2353], ["C", "2i", 0.1613, 0.4706, 0.2944], ["C", "2i", 0.1854, 0.8892, 0.0276], ["C", "2i", 0.2064, 0.7241, 0.0879], ["C", "2i", 0.2045, 0.9215, 0.3819], ["C", "2i", 0.2305, 0.4728, 0.6767], ["C", "2i", 0.2435, 0.1405, 0.3862], ["C", "2i", 0.2471, 0.9636, 0.8869], ["C", "2i", 0.2737, 0.25, 0.9813], ["C", "2i", 0.2909, 0.6352, 0.0049], ["C", "2i", 0.2993, 0.9779, 0.413], ["C", "2i", 0.3087, 0.3576, 0.3649], ["C", "2i", 0.3321, 0.8736, 0.8059], ["C", "2i", 0.354, 0.7094, 0.8648], ["C", "2i", 0.3782, 0.368, 0.7319], ["C", "2i", 0.4, 0.2572, 0.8845], ["H", "2i", -0.0176, 0.9771, 0.3066], ["H", "2i", 0.027, 0.3485, 1.0017], ["H", "2i", 0.1149, 0.7344, 0.7386], ["H", "2i", 0.1198, 0.9574, 0.0921], ["H", "2i", 0.2124, 0.5582, 0.5577], ["H", "2i", 0.2291, 0.0916, 0.8398], ["H", "2i", 0.2471, 0.7957, 0.3997], ["H", "2i", 0.2901, 0.162, 0.0997], ["H", "2i", 0.3062, 0.5081, 0.0484], ["H", "2i", 0.3807, 0.9319, 0.6962], ["H", "2i", 0.4177, 0.6403, 0.8004], ["H", "2i", 0.4153, 0.8986, 0.4551], ["H", "2i", 0.4756, 0.3743, 0.6553], ["H", "2i", 0.5153, 0.1759, 0.9278], ["O", "2i", 0.0533, 0.7239, 0.3071], ["O", "2i", 0.3421, 0.1942, 0.4114], ["O", "2i", 0.4049, 0.3944, 0.3888]], "relaxed_in": "r²SCAN+rVV10", "starting_structure": "a measured one from the Crystallography Open Database"}, "ground_state": {"method": "r²SCAN+rVV10", "program": "dft", "energy_above_hull_meV_per_atom": 217, "magnetic_order": "none"}, "notes_on_the_results": {"notes": ["By Löwdin's projections, O1's p orbital along the axis of Vzz holds 1.85 electrons, and the two across it 1.43 each on average; O2's p orbital along the axis of Vzz holds 1.27 electrons, and the two across it 1.70 each on average; O3's p orbital along the axis of Vzz holds 1.80 electrons, and the two across it 1.48 each on average. These counts move charge from anions to cations, so they compare only between sites with like neighbours, and to about 0.03 electron. In our tests such counts followed large changes of a gradient, but not always those of about 10%.", "Where the asymmetry is near 1, Vzz's sign and axis say little.", "The remaining notes are on the crystal's structure and ground state.", "Its volume ends 6% smaller than in the measured structure from which it began. The calculation leaves out thermal and zero-point expansion."]}, "run_times": {"this_property": ["r²SCAN+rVV10 single point with electric field gradients (78 atoms, 4×4×4 k-mesh): 55 s on 16 vCPUs (Intel Xeon).", "r²SCAN+rVV10 single point (78 atoms, 4×4×4 k-mesh): 2.1 min on 16 vCPUs (Intel Xeon).", "Together these used 48 vCPU-minutes."]}}